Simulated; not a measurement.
{"formula": "SrMg2Ga2N4", "space_group": "Cm", "property": "surface energy and band edges", "of": {"face": "(1 0 -1)", "terminations": ["half a plane of Sr, with N at 0.81 Å and Ga at 1.15 Å beneath it as cut", "half a plane of Sr, with N at 0.77 Å beneath it as cut"]}, "method": {"name": "r²SCAN on a slab, with HSE06 for the band edges that are marked so", "program": "dft", "known_error": "We haven't tested such a face's values against measurement."}, "notes": ["The cut leaves half of one plane on each side, and a face that ends in a whole plane can have very different values.", "The cut breaks 14.4 Sr–N (2.72 to 3.00 Å), 3.6 Ga–N (1.94 Å) and 3.6 Mg–N (2.03 Å) bonds per nm², for the two new faces together.", "The slab's two sides differ, so its energy and stress are their means, and any pair of numbers is in the order of the terminations.", "The slab is bare and stoichiometric. A learned potential (PET-OMat) chose its cut and starting positions, from which r²SCAN relaxed it, with its middle held. A reconstruction may have been missed.", "The remaining notes are on the crystal's structure and ground state.", "The gap in r²SCAN is typically 20 to 30% too narrow, by our tests."], "caution": "Some of these results are doubtful; see the notes after them.", "values": {"mean_surface_energy_J_per_m2": 1.55, "ionisation_energy_eV": null, "electron_affinity_eV": null, "mean_tensile_surface_stress_averaged_over_directions_N_per_m": 0.4, "outer_atoms_move_out_from_slab_middle_A": [{"Sr": -0.06}, {"Sr": -0.06}]}, "structure": {"cell": {"a": 11.745, "b": 3.339, "c": 8.31, "beta": 134.86}, "sites": [["Sr", "2a", 0, 0, 0], ["Mg", "2a", 0.1823, 0, 0.5488], ["Mg", "2a", 0.6424, 0, 0.8178], ["Ga", "2a", 0.3727, 0, 0.1779], ["Ga", "2a", 0.8181, 0, 0.4563], ["N", "2a", 0.2605, 0, 0.8577], ["N", "2a", 0.4048, 0, 0.6373], ["N", "2a", 0.5976, 0, 0.3474], ["N", "2a", 0.785, 0, 0.1925]], "relaxed_in": "r²SCAN", "starting_structure": "a calculated one from the Materials Project", "slab": {"atoms": 90, "thickness_A": 20.8, "surface_cell": {"a": 6.68, "b": 8.32, "gamma": 90.0}}}, "ground_state": {"method": "r²SCAN", "program": "dft", "energy_above_hull_meV_per_atom": 0, "magnetic_order": "none"}, "notes_on_the_results": {"notes": ["Once relaxed, the slab seems to have an electric field inside, which tilts its levels from one face to the other. So its levels are unreliable, and aren't given as values.", "The slab has a gap of at most 0.3 eV, because its faces have states of their own or charge passes between them. Moments or a larger reconstruction could widen the gap and lower the energy.", "Another cut of this face, which the learned potential puts about as low or lower, wasn't calculated to the end or failed a check."]}, "run_times": {"this_property": ["The learned potential PET-OMat, first guess at the structure, which DFT may not use (9 atoms): 11 s on 4 vCPUs (AMD EPYC).", "The learned potential PET-OMat, screening and relaxations of candidate slabs, 5 runs (at most 128 atoms): from 41 s (1 face) to 6.5 min (15 faces) on 16 vCPUs, summing to 10 min.", "r²SCAN single point, 27 runs: from 17 s (18 atoms, 180 k-points) to 5.5 min (90 atoms, 63 k-points, cell with vacuum) on 16 vCPUs, summing to 36 min.", "r²SCAN single point, 7 runs: from 9 s (9 atoms, 108 k-points) to 21 s (18 atoms, 60 k-points) on 4 vCPUs (AMD EPYC), summing to 1.9 min.", "r²SCAN relaxation in a fixed cell, 4 runs (cell with vacuum): from 26 s (54 atoms, 6 k-points, 5 steps) to 83 s (90 atoms, 12 k-points, 6 steps) on 16 vCPUs (AMD EPYC), summing to 3.0 min.", "r²SCAN single point (9 atoms, 135 k-points): 9 s on 4 vCPUs (Intel Xeon).", "r²SCAN single point (18 atoms, 972 k-points): 74 s on 16 vCPUs (AMD EPYC).", "r²SCAN single point with band energies, 2 runs (90 atoms, bands at 20 k-points, cell with vacuum): 2.3 min (9 k-points) and 2.7 min (20 k-points) on 16 vCPUs (AMD EPYC).", "r²SCAN single point with band energies, 2 runs (9 atoms, bands at 1 k-point): 8 s (81 k-points) and 8 s (72 k-points) on 4 vCPUs (AMD EPYC).", "HSE06 single point with band energies (9 atoms, 81 k-points, bands at 1 k-point): 14 s on 16 vCPUs (AMD EPYC).", "HSE06 single point, 2 runs (cell with vacuum): 94 s (63 atoms, 4 k-points) and 2.6 min (54 atoms, 6 k-points) on 16 vCPUs (AMD EPYC).", "Together these used 16 vCPU-hours.", "These runs were for 8 cuts of its faces together."]}}